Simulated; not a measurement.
{"formula": "Ag2BAsS4", "space_group": "Pmn2_1", "property": "relaxed structure and formation energy", "method": {"name": "r²SCAN", "program": "dft", "known_error": "On compounds other than oxides and halides in our tests, it missed measured formation enthalpies by 0.06 eV per atom and volumes by 1.6% on average. Its competing phases and elements may have used any of our builds. Put on one zero, their energies agreed within 0.13 meV per atom in nine of ten, but about one magnetic run in fifty ended in another state."}, "notes": ["A learned potential took the relaxation's first steps, and DFT finished it. No distortion of lower symmetry was looked for, except any that an order of spins or orbitals brings, so the crystal may be unstable against one.", "The hull is built from a list of measured and predicted phases of these elements, in the same method. Most of those were relaxed by a learned potential and then loosely by DFT, which in a few left the potential's cell as it was.", "In our tests the cohesive energies of 22 transition metals missed by 0.4 eV per atom on average, and a compound carries its elements' errors in proportion.", "A label such as S1 counts that element's sites, in the structure's order.", "Our list of phases has no other structure of this formula, so none was compared.", "r²SCAN puts Cu's and Ag's filled d levels too high, so such a compound's gap is typically 0.6 to 1.1 eV too narrow, and can close."], "structure": {"cell": {"a": 8.198, "b": 6.496, "c": 5.89}, "sites": [["Ag", "4b", 0.2508, 0.1722, 0], ["B", "2a", 0, 0.6462, 0.0106], ["As", "2a", 0, 0.3116, 0.5242], ["S", "2a", 0, 0.3684, 0.1333], ["S", "2a", 0, 0.6351, 0.6691], ["S", "4b", 0.194, 0.7908, 0.0847]], "relaxed_in": "r²SCAN", "before_relaxation": {"source": "a calculated one from the Alexandria database", "space_group": "Pmn2_1", "cell": {"a": 8.222, "b": 6.566, "c": 5.952}, "sites": [["Ag", "4b", 0.2482, 0.1753, 0], ["B", "2a", 0, 0.6509, 0.0132], ["As", "2a", 0, 0.3177, 0.5278], ["S", "2a", 0, 0.3758, 0.1342], ["S", "2a", 0, 0.6415, 0.6749], ["S", "4b", 0.1945, 0.7938, 0.0866]]}}, "values": {"formation_energy_eV_per_atom": -0.194, "energy_above_hull_meV_per_atom": 91, "cohesive_energy_eV_per_atom": 3.52, "band_gap_eV": 1.33, "gap_is_direct": false, "least_direct_gap_eV": 1.41, "density_g_per_cm3": 4.55, "volume_Å3_per_atom": 19.61, "magnetic_order": "none", "dimensions_of_bonding": 3, "is_polar": true, "nearest_neighbours_Å": {"B–S": 1.9, "As–S": 2.27, "Ag–S": 2.5}, "neighbours": {"Ag": "4 S at 2.50 to 2.59 Å [AgS₄ tetrahedron, angles 101 to 122°]", "B": "4 S (2 at 1.90, 1 at 1.94 and 1 at 2.01 Å)", "As": "4 S (1 at 2.27, 1 at 2.33 and 2 at 2.62 Å, the nearest two 103° apart)", "S1": "1 B at 1.94 Å, 1 As at 2.33 Å and 2 Ag at 2.54 Å", "S2": "1 B at 2.01 Å, 1 As at 2.27 Å (B–S–As 114°) and 2 Ag at 2.59 Å", "S3": "1 B at 1.90 Å, 2 Ag at 2.50 and 2.57 Å and 1 As at 2.62 Å"}, "shortest_distances_of_other_pairs_Å": {"Ag–Ag": 3.7}, "lowest_mixture_of_other_formulas": [{"formula": "Ag3AsS3", "space_group": "C2/c", "share_of_atoms": 0.583, "formation_energy_eV_per_atom": -0.17, "structure_is_from": "the Materials Project"}, {"formula": "B3AsS6", "space_group": "Pa-3", "share_of_atoms": 0.417, "formation_energy_eV_per_atom": -0.445, "structure_is_from": "our own calculations"}], "energy_above_that_mixture_meV_per_atom": 91}, "notes_on_the_results": {"notes": ["Through its 4 S, Ag shares corners with 4 Ag (Ag–S–Ag 94 to 108°), 4 B and 4 As. Through its 4 S, B shares corners with 8 Ag and 4 As. Through its 4 S, As shares corners with 8 Ag and 4 B.", "The formation energy is relative to fcc Ag, α-rhombohedral B, black As (not its usual form) and orthorhombic S₈.", "No moments survive from a start with parallel spins.", "The band gap is indirect, from a point near k = (0, 0, 0.44) to a point near k = (0.01, 0.5, 0.4). The least direct gap lies at a point near k = (0, 0.07, 0.42). Here k is in the reciprocal axes of the conventional cell."]}, "run_times": {"relaxation_and_ground_state": ["The learned potential PET-MAD, first guess at the structure, which DFT may not use (16 atoms): 14 s on 4 vCPUs (Intel Xeon).", "r²SCAN single point, 2 runs (16 atoms): 29 s (36 k-points, spin-polarised) and 36 s (144 k-points) on 4 vCPUs (AMD EPYC).", "r²SCAN relaxation (16 atoms, 36 k-points, 7 steps): 36 s on 4 vCPUs (AMD EPYC).", "r²SCAN single point with band energies, 2 runs (16 atoms, 36 k-points): 15 s (bands at 45 k-points) and 16 s (bands at 56 k-points) on 16 vCPUs (AMD EPYC).", "r²SCAN single point with band energies (16 atoms, 36 k-points, bands at 38 k-points): 26 s on 4 vCPUs (AMD EPYC).", "Together these used 18 vCPU-minutes."]}}